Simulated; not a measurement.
{"property": "hyperfine couplings of a paramagnetic defect, as ESR and ENDOR would see them", "host": "SiGe, ordered as zinc blende (the real alloy is random)", "formula": "SiGe", "defect": "C on a site of Si next to a vacancy of Si", "symbol": "C_Si–v_Si", "charge": -1, "spin_S": "1/2", "method": "Every coupling is calculated by DFT, and not measured, in the plane-wave PAW program VASP 6.6.1 (a patched build), with the tensors as in Szász, Hornos, Marsman and Gali (Phys. Rev. B 88, 075202). Each is under its method's name: the screened hybrid HSE06; DD-PBE0, an unscreened hybrid with a share of 1/ε∞ = 0.081 of exact exchange (with ε∞ from HSE06 in our DFT code); the meta-GGA r²SCAN; or the GGA PBEsol. With less exact exchange a trapped carrier tends to spread further. The cell has 216 sites, on r²SCAN's lattice from our DFT code, with the Γ point alone, a cutoff of 400 eV and the PAW files C, Ge_GW and Si_GW. The starting structure and the spin came from an earlier search over sites, shapes and spins, in r²SCAN and HSE06 in our DFT code. HSE06 relaxed it at that spin, aiming at forces under 0.05 eV/Å. Each method was then made self-consistent at that one structure and spin, from HSE06's orbitals. To show the one k-point's error, which is probably smaller in the hybrids, PBEsol was also run on a 2×2×2 Monkhorst–Pack mesh. The contact term includes VASP's perturbative term for the core's polarisation at C, which VASP finds with a GGA's potential in every method. It leaves out the frozen core's polarisation at Ge and Si. No quadrupole coupling is given for Ge, as the field gradient there depends too much on the PAW file or on spin–orbit coupling. The calculation is scalar-relativistic, with no spin–orbit coupling, and so has no g shift and no orbital term. It has no vibrations either. Nuclear spins, moments and abundances are from EasySpin's table, after Stone (IAEA INDC(NDS)-0658 and 0650).", "lab_check": "For nuclei other than transition-metal guests' own, the method passed its check against 73 measured couplings of 45 centres: HSE06's median error in a coupling's size was 7%, with 65 within 30%. DD-PBE0's was 7%, r²SCAN's 10% and PBEsol's 19%. HSE06's median error in 16 measured quadrupole couplings' sizes was 8%, and 58 of 71 centres had the point group of their source's model. Signs weren't checked, and many of the measured values were read from abstracts or from others' tables. Another 8 measured centres have no finished calculation.", "known_error": "In tests in HSE06 on a few centres, the largest coupling of the atom with the most spin changed by up to 7% in a cell twice as large (5 centres, in SiC, AlN, Si₃N₄ and HfO₂), by up to 3% with a higher cutoff and finer grids (9 centres), and by under 1% when relaxed further (10). In the first two of those tests, weaker couplings changed by up to 11% and 6%. All of those were at the Γ point. For five more centres in smaller cells of InGaZnO₄, In₂O₃ and ZnO, three of them at a mean-value point, the higher cutoff and finer grids changed none by over 4%. In narrower gaps the spin reaches further, and the errors are larger: for Se⁺ in Si, in PBEsol, 512 sites on a mesh changed the nearest Si's coupling by about 20%, and a weaker one by over a factor of two. Each PAW file was tested on a few small radicals or free ions, against all-electron X2C in PySCF in the same functional, with the coupling's operator by our own code. Each isotope below has VASP's error in a for the worst test with s-like spin, and for the worst with pure p or d spin, whose a comes from polarisation alone, where there was such a test. Those errors are percentages of the all-electron HSE06 value, and a positive one lies on the side away from zero. With p or d spin, much of r²SCAN's and PBEsol's difference from HSE06 in a is this error in the core's treatment, so b and the atoms' spins compare the functionals more fairly. The field gradients weren't tested in that way. Quadrupole couplings of B, Zn, Ga, Ge and In may be somewhat off. Searching 61 defects again, with three times the random moves, found a lower state at 7 of their 183 stable charges (4%).", "definitions": "Couplings are for H = S·A·I, with the state's whole spin S, and include the sign of the isotope's magnetic moment. The isotropic part a is the contact term. The axial part b is half of the dipolar principal value of largest size, so an axial tensor has a + 2b along its axis and a − b across it. At g = 2, 28.0 MHz splits a line by 1 mT. Vzz is the electric field gradient's principal value of largest size, and η is |Vxx − Vyy|/|Vzz|. In the methods other than HSE06, b and Vzz are from the principal values whose axes lie nearest to HSE06's. An atom's spin is the net spin, in electrons, of all the space that is nearer to it than to any other atom, so a vacancy's is shared among its neighbours. The parts by angular momentum are those within its PAW sphere, which misses much of a diffuse orbital and can take in some of a neighbour's. Places are in Å from the defect's middle. They and the axes are in the Cartesian frame of the primitive cell below. A small v is a vacancy.", "notes": ["Another state, with S = 3/2, was relaxed too, and in HSE06 lies 0.03 eV above this one, which is too close to tell which is the ground state.", "In HSE06 the opposed spins add to -0.38, with up to -0.24 on one atom. If that is a further unpaired electron, and not just polarisation, one determinant isn't a pure spin state, and these couplings lack the projection on to one, which can change them by a third or more.", "In PBEsol on the mesh a level is partly filled, or a filled one lies above an empty one, so there the state isn't a gapped ground state at this spin."], "structure_in_HSE06": {"in_words": "One C lies on a 4-fold site of Si, with 4 Ge at 2.07 to 2.09 Å. A 4-fold site of Si is empty, 4.00 Å from the C.", "atoms_as_element_x_y_z_spin": ["C -1.41 1.41 -0.02 -0.03", "Ge 2.62 -2.63 1.11 0.13", "Ge -2.59 2.59 1.21 -0.01", "Ge -2.59 0.17 -1.21 0.00", "Ge -0.17 2.59 -1.21 0.00", "Ge -0.12 0.11 0.99 -0.24", "Ge 0.13 -2.66 -1.17 0.29", "Ge 2.68 -0.12 -1.19 0.29"]}, "spin_on_all_atoms_by_element": {"HSE06": {"C": -0.04, "Ge": 0.68, "Si": 0.36}, "DD-PBE0": {"C": -0.01, "Ge": 0.63, "Si": 0.38}, "r²SCAN": {"C": -0.02, "Ge": 0.66, "Si": 0.36}, "PBEsol": {"C": 0.0, "Ge": 0.6, "Si": 0.4}, "PBEsol on the mesh": {"C": 0.01, "Ge": 0.61, "Si": 0.38}}, "isotopes": {"¹³C": {"I": "1/2", "γ/2π_MHz/T": 10.708, "natural_abundance_percent": 1.07, "tests_on_radicals": {"with s-like spin": {"all_electron_a_in_HSE06_MHz": 288, "VASP's_error_percent": {"HSE06": 1, "r²SCAN": 9, "PBEsol": 5}}, "with pure p spin": {"all_electron_a_in_HSE06_MHz": 83.2, "VASP's_error_percent": {"HSE06": 5, "r²SCAN": 40, "PBEsol": 19}}, "VASP's_error_in_b_in_HSE06_percent": 3}}, "⁷³Ge": {"I": "9/2", "γ/2π_MHz/T": -1.49, "Q_barn": -0.19, "natural_abundance_percent": 7.73, "tests_on_radicals": {"with s-like spin": {"all_electron_a_in_HSE06_MHz": -209, "VASP's_error_percent": {"HSE06": 1, "r²SCAN": -2, "PBEsol": 1}}, "with pure p spin": {"all_electron_a_in_HSE06_MHz": -60.2, "VASP's_error_percent": {"HSE06": -3, "r²SCAN": -14, "PBEsol": 0}}, "VASP's_error_in_b_in_HSE06_percent": 1}}, "²⁹Si": {"I": "1/2", "γ/2π_MHz/T": -8.465, "natural_abundance_percent": 4.6832, "tests_on_radicals": {"with s-like spin": {"all_electron_a_in_HSE06_MHz": -416, "VASP's_error_percent": {"HSE06": 1, "r²SCAN": -5, "PBEsol": 2}}, "with pure p spin": {"all_electron_a_in_HSE06_MHz": -145, "VASP's_error_percent": {"HSE06": 3, "r²SCAN": -15, "PBEsol": 8}}, "VASP's_error_in_b_in_HSE06_percent": -1}}}, "about_the_shells": "No symmetry was imposed on the runs. The approximate point group has those of the crystal's operations that keep the nearby atoms within 0.07 Å (0.2 Å in a flexible network, if its bonds match), and the main spins and their couplings within 15%, in HSE06 or on a mesh if one was run. Spins and tensors are averaged over it, since the supercell and its k-point often have less symmetry than the defect. Where they split like nuclei by more than that, the group found is too low. A shell is the nuclei of one element that lie about as far from the defect's middle and whose principal values match within about 5% of the largest, by symmetry or by chance. Its values are their mean, and its place, neighbours and axis are those of one of them. Only the defect's own atoms, those with the most spin and the most strongly coupled are given, and none that lies nearly as close to the defect's image in the next cell. The values are for one frozen structure, whose spin can be gathered on fewer atoms than ESR finds. A real centre that hops or tunnels between like distortions shows their average, and one on another of the host's sites may differ.", "approximate_point_group": "Cs", "shells": [{"nucleus": "¹³C", "count": 1, "role": "the defect's own", "caution": "Some of these results are doubtful; see the notes after them.", "place_Å": "-1.41 1.41 -0.02", "from_the_nearest_atom_with_the_most_spin_Å": 4.51, "neighbours": "4 Ge at 2.07 to 2.09 Å", "spin_on_each_atom": {"HSE06": -0.035, "DD-PBE0": -0.01, "r²SCAN": -0.023, "PBEsol": -0.001, "PBEsol on the mesh": 0.009}, "spin_in_its_sphere_in_HSE06": {"s": -0.004, "p": -0.014}, "isotropic_a_MHz": {"HSE06": -26.1, "DD-PBE0": -9.09, "r²SCAN": -21.8, "PBEsol": -2.31, "PBEsol on the mesh": 5.71}, "core's_part_of_a_in_HSE06_MHz": 2.32, "axial_b_MHz": {"HSE06": -2.56, "DD-PBE0": -0.78, "r²SCAN": -1.77, "PBEsol": -0.23, "PBEsol on the mesh": 0.77}, "principal_values_in_HSE06_MHz": [-31.3, -23.6, -23.5], "axis_of_b_in_HSE06": "-0.70 0.70 -0.12", "notes_on_the_results": {"caution": ["Between the one k-point and the mesh, PBEsol differs by over a third in this shell's largest hyperfine coupling, so every method is rough there."]}}, {"nucleus": "⁷³Ge", "count": 2, "role": "the one with the most spin in HSE06", "place_Å": "2.68 -0.12 -1.19", "neighbours": "3 Si at 2.41 to 2.44 Å", "spin_on_each_atom": {"HSE06": 0.289, "DD-PBE0": 0.218, "r²SCAN": 0.256, "PBEsol": 0.17, "PBEsol on the mesh": 0.165}, "spin_in_its_sphere_in_HSE06": {"s": 0.045, "p": 0.13}, "isotropic_a_MHz": {"HSE06": -158, "DD-PBE0": -125, "r²SCAN": -137, "PBEsol": -107, "PBEsol on the mesh": -96.0}, "axial_b_MHz": {"HSE06": -13.5, "DD-PBE0": -10.2, "r²SCAN": -12.2, "PBEsol": -7.69, "PBEsol on the mesh": -7.37}, "principal_values_in_HSE06_MHz": [-185, -145, -144], "axis_of_b_in_HSE06": "0.55 0.62 -0.56"}, {"nucleus": "⁷³Ge", "count": 1, "caution": "Some of these results are doubtful; see the notes after them.", "place_Å": "-0.12 0.11 0.99", "from_the_nearest_atom_with_the_most_spin_Å": 3.53, "neighbours": "1 C at 2.09 Å and 2 Si at 2.50 to 2.51 Å", "spin_on_each_atom": {"HSE06": -0.235, "DD-PBE0": -0.069, "r²SCAN": -0.16, "PBEsol": -0.011, "PBEsol on the mesh": 0.042}, "spin_in_its_sphere_in_HSE06": {"s": -0.042, "p": -0.106, "d": 0.002}, "isotropic_a_MHz": {"HSE06": 151, "DD-PBE0": 45.8, "r²SCAN": 95.5, "PBEsol": 10.9, "PBEsol on the mesh": -28.1}, "axial_b_MHz": {"HSE06": 11.4, "DD-PBE0": 3.62, "r²SCAN": 8.11, "PBEsol": 1.01, "PBEsol on the mesh": -1.52}, "principal_values_in_HSE06_MHz": [174, 140, 139], "axis_of_b_in_HSE06": "-0.51 0.51 0.70", "notes_on_the_results": {"caution": ["Between the one k-point and the mesh, PBEsol differs by over a third in this shell's largest hyperfine coupling, so every method is rough there."]}}, {"nucleus": "⁷³Ge", "count": 1, "caution": "Some of these results are doubtful; see the notes after them.", "place_Å": "2.62 -2.63 1.11", "from_the_nearest_atom_with_the_most_spin_Å": 3.38, "neighbours": "3 Si at 2.42 to 2.45 Å", "spin_on_each_atom": {"HSE06": 0.13, "DD-PBE0": 0.043, "r²SCAN": 0.088, "PBEsol": 0.017, "PBEsol on the mesh": 0.005}, "spin_in_its_sphere_in_HSE06": {"s": 0.039, "p": 0.043, "d": 0.002}, "isotropic_a_MHz": {"HSE06": -144, "DD-PBE0": -43.7, "r²SCAN": -104, "PBEsol": -10.2, "PBEsol on the mesh": 4.77}, "axial_b_MHz": {"HSE06": -4.84, "DD-PBE0": -1.23, "r²SCAN": -3.24, "PBEsol": -0.11, "PBEsol on the mesh": 0.3}, "principal_values_in_HSE06_MHz": [-153, -139, -139], "axis_of_b_in_HSE06": "0.57 -0.57 0.60", "notes_on_the_results": {"caution": ["Between the one k-point and the mesh, PBEsol differs by over a third in this shell's largest hyperfine coupling, so every method is rough there."]}}, {"nucleus": "²⁹Si", "count": 2, "place_Å": "1.47 -4.11 2.69", "from_the_nearest_atom_with_the_most_spin_Å": 4.33, "neighbours": "4 Ge at 2.40 to 2.45 Å", "spin_on_each_atom": {"HSE06": 0.042, "DD-PBE0": 0.023, "r²SCAN": 0.036, "PBEsol": 0.016, "PBEsol on the mesh": 0.011}, "spin_in_its_sphere_in_HSE06": {"s": 0.003, "p": 0.014, "d": 0.001}, "isotropic_a_MHz": {"HSE06": -28.7, "DD-PBE0": -15.3, "r²SCAN": -26.9, "PBEsol": -9.76, "PBEsol on the mesh": -11.1}, "axial_b_MHz": {"HSE06": -4.71, "DD-PBE0": -2.9, "r²SCAN": -4.06, "PBEsol": -2.25, "PBEsol on the mesh": -1.5}, "principal_values_in_HSE06_MHz": [-38.1, -24.4, -23.5], "axis_of_b_in_HSE06": "-0.56 -0.58 0.59"}, {"nucleus": "²⁹Si", "count": 2, "place_Å": "-1.34 -4.16 0.03", "from_the_nearest_atom_with_the_most_spin_Å": 2.41, "neighbours": "4 Ge at 2.40 to 2.41 Å", "spin_on_each_atom": {"HSE06": 0.052, "DD-PBE0": 0.05, "r²SCAN": 0.049, "PBEsol": 0.045, "PBEsol on the mesh": 0.042}, "spin_in_its_sphere_in_HSE06": {"s": 0.003, "p": 0.016, "d": 0.002}, "isotropic_a_MHz": {"HSE06": -21.1, "DD-PBE0": -19.7, "r²SCAN": -24.3, "PBEsol": -18.4, "PBEsol on the mesh": -22.6}, "axial_b_MHz": {"HSE06": -5.97, "DD-PBE0": -5.74, "r²SCAN": -5.8, "PBEsol": -5.22, "PBEsol on the mesh": -4.36}, "principal_values_in_HSE06_MHz": [-33.1, -16.0, -14.3], "axis_of_b_in_HSE06": "0.63 0.62 -0.47"}, {"nucleus": "²⁹Si", "count": 2, "place_Å": "1.35 1.30 -2.62", "from_the_nearest_atom_with_the_most_spin_Å": 2.42, "neighbours": "4 Ge at 2.39 to 2.45 Å", "spin_on_each_atom": {"HSE06": 0.047, "DD-PBE0": 0.029, "r²SCAN": 0.037, "PBEsol": 0.021, "PBEsol on the mesh": 0.016}, "spin_in_its_sphere_in_HSE06": {"s": 0.003, "p": 0.013, "d": 0.002}, "isotropic_a_MHz": {"HSE06": -23.4, "DD-PBE0": -11.1, "r²SCAN": -20.6, "PBEsol": -6.56, "PBEsol on the mesh": -4.86}, "axial_b_MHz": {"HSE06": -4.75, "DD-PBE0": -2.5, "r²SCAN": -3.77, "PBEsol": -1.58, "PBEsol on the mesh": -1.1}, "principal_values_in_HSE06_MHz": [-32.9, -19.7, -17.7], "axis_of_b_in_HSE06": "-0.56 0.61 -0.56"}, {"nucleus": "²⁹Si", "count": 2, "caution": "Some of these results are doubtful; see the notes after them.", "place_Å": "-1.31 -1.34 2.65", "from_the_nearest_atom_with_the_most_spin_Å": 4.29, "neighbours": "4 Ge at 2.39 to 2.50 Å", "spin_on_each_atom": {"HSE06": -0.026, "DD-PBE0": -0.002, "r²SCAN": -0.013, "PBEsol": 0.007, "PBEsol on the mesh": 0.014}, "spin_in_its_sphere_in_HSE06": {"s": -0.001, "p": -0.006, "d": -0.001}, "isotropic_a_MHz": {"HSE06": 11.0, "DD-PBE0": 0.22, "r²SCAN": 5.66, "PBEsol": -3.38, "PBEsol on the mesh": -13.5}, "axial_b_MHz": {"HSE06": 2.49, "DD-PBE0": 0.61, "r²SCAN": 1.43, "PBEsol": -1.31, "PBEsol on the mesh": -1.53}, "principal_values_in_HSE06_MHz": [15.9, 9.12, 7.85], "axis_of_b_in_HSE06": "-0.51 -0.41 0.76", "notes_on_the_results": {"caution": ["Between the one k-point and the mesh, PBEsol differs by over a third in this shell's largest hyperfine coupling, so every method is rough there."]}}], "agreement_between_methods": {"about": "Each is against HSE06. The overlap is 1 − Σ|s − s′|/Σ(|s| + |s′|) over all atoms, and is 1 where their spins are the same. The counts and the mean are over the shells above that have a principal value of 5 MHz or more in HSE06, and the mean is of the changes' sizes, in the principal value whose axis lies nearest to that of HSE06's largest.", "DD-PBE0": {"overlap_of_the_atoms'_spins": 0.75, "shells_with_the_same_sign_of_a": "8 of 8", "same_strongest_shell": true, "mean_change_in_the_largest_principal_value_percent": 52}, "r²SCAN": {"overlap_of_the_atoms'_spins": 0.9, "shells_with_the_same_sign_of_a": "8 of 8", "same_strongest_shell": true, "mean_change_in_the_largest_principal_value_percent": 22}, "PBEsol": {"overlap_of_the_atoms'_spins": 0.59, "shells_with_the_same_sign_of_a": "7 of 8", "same_strongest_shell": true, "mean_change_in_the_largest_principal_value_percent": 74}}, "host_crystal": {"space_group": "F-43m", "primitive_cell_Å": ["2.7734 -2.7734 0.0000", "-2.7734 0.0000 -2.7734", "2.7734 2.7734 0.0000"], "supercell_matrix": [[3, 6, 3], [3, 0, 3], [3, 0, -3]], "nearest_image_Å": 16.6}, "run_times": ["a rough start in PBEsol or PBEsol+U, an HSE06 relaxation, and the couplings in HSE06 and then in the three other methods, and in PBEsol on a mesh, in VASP (215 atoms): 10,835 s on 32 vCPUs (Intel Xeon).", "a rough start in PBEsol or PBEsol+U and an HSE06 relaxation of the other state, in VASP (215 atoms): 2,828 s on 32 vCPUs (AMD EPYC)."]}